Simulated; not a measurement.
{"formula": "HfW2Mn9", "space_group": "R-3m", "property": "magnetic moments under pressure", "method": {"name": "r²SCAN, from cells of slightly less and more volume with the shape and atoms relaxed, at 0 K", "program": "dft", "known_error": "In our tests of r²SCAN on three strongly magnetic metals, the net moment's fall with pressure was within 12% of the measured one in two of them, but three times too small in YFe₂, and in 29 crystals whose d ln m/d ln V was 1 or more, another meta-GGA found no magnetic order in half, and typically differed by a factor of two in the rest."}, "notes": ["r²SCAN can give V, Cr or Mn moments that are too large, or that the real metal lacks, and may then make it far too soft. In one test, on ten metals in which a third or more of the atoms were of those elements and had at least 1 μB, three bulk moduli were 24 to 43% below the measured ones, and the rest within 18%.", "The values leave out spin–orbit coupling.", "The remaining notes are on the crystal's structure and ground state.", "r²SCAN can give a metal moments that are too large, or that the real one lacks, and can choose the wrong order.", "r²SCAN's large moments on Mn made several metals' volumes over 5% too large in our tests."], "caution": "The crystal's structure or ground state is in some doubt; see the notes after the results.", "structure": {"cell": {"a": 4.898, "c": 23.813}, "sites": [["Hf", "3a", 0, 0, 0], ["W", "6c", 0, 0, 0.1434], ["Mn", "3b", 0, 0, 0.5], ["Mn", "6c", 0, 0, 0.3373], ["Mn", "18h", 0.1614, 0.8386, 0.2464]], "relaxed_in": "r²SCAN", "starting_structure": "a calculated one from the Alexandria database"}, "values": {"log_moment_slope_with_log_volume": 2.25, "hydrostatic_bulk_modulus_GPa": 107}, "ground_state": {"method": "r²SCAN", "program": "dft", "energy_above_hull_meV_per_atom": 168, "magnetic_order": "antiferromagnetic", "kind_of_order_is_decided_in_this_method": false}, "notes_on_the_results": {"notes": ["With 2% less and more volume (steps of 0.02 in ln V), and the shape and atoms relaxed, in the same magnetic order, the pressure changes by +2.28 and −2.00 GPa, which is a bulk modulus of 107 GPa. Each 1% of volume changes a by 0.33% and c by 0.33%.", "The integral of the spin density's size, which is 2.17 μB per atom, changes by −4.57% when squeezed and by +4.41% when stretched, so d ln m/d ln V is 2.25.", "The remaining notes are on the crystal's structure and ground state.", "The magnetic order is undecided, since the lowest states are too close to rank with confidence.", "In its magnetic order, a distortion strains the crystal by up to 0.9% and shifts atoms by up to 0.07 Å, which is averaged out in the structure that is given."]}, "run_times": {"this_property": ["r²SCAN relaxation in a fixed cell, 9 runs (24 atoms, 270 k-points, spin-polarised): from 4.7 min (4 steps) to 14 min (5 steps) on 16 vCPUs (Intel Xeon), summing to 68 min."]}}